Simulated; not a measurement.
{"formula": "C8H5N4NaO4", "space_group": "P-1", "property": "Seebeck coefficient against doping and temperature", "of": {"carriers": "electrons"}, "method": {"name": "Boltzmann equation at a constant relaxation time, on HSE06's bands with spin–orbit coupling, as our own script fitted them to its levels and r²SCAN's", "program": "The DFT code and BoltzTraP2 26.3.1", "known_error": "In our only tests with gaps over 1 eV in r²SCAN, on three oxides and TiCoSb, whose gaps reach 2.2 eV, it fell short of all 14 measured coefficients, typically by a third. Our checks add no k-points between the lines that a note describes, so a value can occasionally be off by several times what they show, above all where many bands cross near an edge, as in a supercell."}, "notes": ["Each mass is that of one parabolic band with as many electrons and the same conductivity or Seebeck coefficient.", "While one sign of carrier conducts, the coefficient depends on how the relaxation time changes with energy, and not on its length. The second set of values has scattering in proportion to the density of states, which in doped crystals missed measurements by more, nearly always falling short, and sometimes had the wrong sign.", "The highest power factor is sought among the dopings of 10¹⁷ to 10²¹ per cm³ that give the coefficient the carriers' own sign, and leave the Fermi level within 0.5 eV of the gap.", "Doping only moves the Fermi level in the static crystal's bands, which is crude at 10²¹ per cm³. Phonon drag and polarons are left out, and whether the crystal can be so doped or so heated isn't calculated.", "The remaining notes are on the crystal's structure and ground state.", "The gap in r²SCAN+rVV10 is typically 20 to 30% too narrow, by our tests."], "caution": "Some of these results are doubtful; see the notes after them.", "structure": {"cell": {"a": 3.554, "b": 10.099, "c": 14.516, "alpha": 108.26, "beta": 96.14, "gamma": 91.29}, "sites": [["Na", "1a", 0, 0, 0], ["Na", "1b", 0, 0, 0.5], ["C", "2i", 0.0439, 0.4638, 0.2263], ["C", "2i", 0.0668, 0.727, 0.2834], ["C", "2i", 0.1079, 0.5776, 0.7021], ["C", "2i", 0.1357, 0.3588, 0.1329], ["C", "2i", 0.1321, 0.5958, 0.2196], ["C", "2i", 0.1934, 0.7192, 0.713], ["C", "2i", 0.2023, 0.4787, 0.6161], ["C", "2i", 0.2844, 0.5776, 0.1283], ["O", "2i", 0.0823, 0.2328, 0.1076], ["O", "2i", 0.394, 0.6663, 0.0935], ["O", "2i", 0.4705, 0.0512, 0.9034], ["O", "2i", 0.4877, 0.1198, 0.4544], ["N", "2i", 0.0025, 0.8354, 0.3346], ["N", "2i", 0.2862, 0.4345, 0.0806], ["N", "2i", 0.2801, 0.8332, 0.7192], ["N", "2i", 0.2882, 0.3974, 0.5468], ["H", "2i", 0.385, 0.3914, 0.014], ["H", "2i", 0.4207, -0.0166, 0.8382], ["H", "2i", 0.487, 0.8602, 0.1078], ["H", "2i", 0.4997, 0.1049, 0.3856], ["H", "2i", 0.5463, 0.7808, 0.5182]], "relaxed_in": "r²SCAN+rVV10", "starting_structure": "a measured one from the Crystallography Open Database"}, "values": {"net_doping_per_cm3": [1e+18, 1e+19, 1e+20, 1e+21], "seebeck_coefficient_microvolt_per_K": {"300 K": [-675, -477, -280, -91], "600 K": [-724, -525, -327, -123], "900 K": [-741, -542, -343, -136]}, "seebeck_coefficient_with_scattering_by_density_of_states_microvolt_per_K": {"300 K": [-662, -464, -267, -97], "600 K": [-725, -526, -328, -130], "900 K": [-743, -544, -345, -139]}, "seebeck_coefficient_by_axis_microvolt_per_K": {"best conducting": {"300 K": [-687, -489, -292, -101], "600 K": [-733, -535, -336, -130], "900 K": [-747, -548, -349, -141]}, "second": {"300 K": [null, null, null, null], "600 K": [null, null, null, null], "900 K": [null, null, null, null]}, "third": {"300 K": [null, null, null, null], "600 K": [null, null, null, null], "900 K": [null, null, null, null]}}, "conductivity_over_relaxation_time_1e18_per_ohm_m_s": {"300 K": [0.0047, 0.047, 0.46, 3.9], "600 K": [0.0037, 0.037, 0.37, 3.2], "900 K": [0.003, 0.03, 0.3, 2.6]}, "conductivity_over_relaxation_time_by_axis_1e18_per_ohm_m_s": {"best conducting": {"300 K": [0.011, 0.11, 1.1, 9.8], "600 K": [0.0092, 0.092, 0.91, 8.3], "900 K": [0.0077, 0.077, 0.76, 6.8]}, "second": {"300 K": [null, null, null, null], "600 K": [null, null, null, null], "900 K": [null, null, null, null]}, "third": {"300 K": [null, null, null, null], "600 K": [null, null, null, null], "900 K": [null, null, null, null]}}, "fermi_level_above_the_conduction_band_bottom_eV": {"300 K": [-0.15, -0.09, -0.03, 0.06], "600 K": [-0.35, -0.23, -0.1, 0.04], "900 K": [-0.55, -0.37, -0.19, 0.01]}, "conductivity_mass_in_electron_masses": {"300 K": [5.9, 6.0, 6.1, 7.2], "600 K": [7.5, 7.6, 7.7, 8.8], "900 K": [9.4, 9.4, 9.5, 11]}, "seebeck_mass_in_electron_masses": {"300 K": [4.1, 4.1, 4.0, 3.2], "600 K": [3.0, 3.0, 2.9, 2.3], "900 K": [2.3, 2.3, 2.2, 1.8]}, "highest_power_factor_over_relaxation_time_1e10_W_per_m_K2_s": {"300 K": 4.7, "600 K": 6.0, "900 K": 5.6}, "doping_at_that_power_factor_per_cm3": {"300 K": 3e+20, "600 K": 5e+20, "900 K": 5e+20}, "seebeck_coefficient_at_that_power_factor_microvolt_per_K": {"300 K": -177, "600 K": -189, "900 K": -197}, "gap_of_these_bands_eV": 2.43}, "ground_state": {"method": "r²SCAN+rVV10", "program": "dft", "energy_above_hull_meV_per_atom": 246, "magnetic_order": "none"}, "notes_on_the_results": {"notes": ["The electrons are so heavy that they may hop rather than move in bands, which the calculation assumes.", "The bands are r²SCAN's, corrected by a fit to HSE06's own levels at 38 k-points. Near the edges the fit misses a point that is left out of it by about 2 meV, on average.", "The bands have a gap of 2.43 eV, against a gap of 1.80 eV in r²SCAN with spin–orbit coupling.", "The sums count the calculated bands' states within 1.2 eV of the band edges, with BoltzTraP2's limit on the Fermi function's argument (fd._FD_XMAX) set to 60. For the second set, our script finds the mean squared velocity at each energy in bins of 0.005 meV, on up to eight randomly shifted k-meshes.", "BoltzTraP2 interpolated the bands from 218 k-points that symmetry leaves distinct, and misses further points near the edges by about 1 meV. The crystal's lattice planes lie up to 13.7 Å apart, so each k-point near a band edge was put on a line of 12 across the zone, at right angles to those planes. As a check, the sums were repeated with lines of half as many, and with a Fourier series that is smoother from one line to the next, each time with other random shifts. That changes the given tables of Seebeck coefficients and conductivities by 5% or less, with a coefficient's size taken as at least 86 μV/K and at most 500. Any that it changes by over 5%, or doesn't give, is null, as is an axis's coefficient wherever its conductivity is. So is any mass or power factor that rests on one, or itself changes by over 10%, or whose best doping isn't settled. The values along an axis are null wherever it conducts under 2% as well as the best, since the fit's errors of a few meV can exceed the bands' own dispersion along it.", "The values without an axis are for grains of all orientations side by side. In so low a symmetry the axes are the conductivity's principal ones, which are found anew at each doping and temperature. It can conduct under 5% as well along the third as it does at best, so the coefficient there is of little use.", "The remaining notes are on the crystal's structure and ground state.", "Its volume ends 6% smaller than in the measured structure from which it began. The calculation leaves out thermal and zero-point expansion."]}, "run_times": {"this_property": ["r²SCAN single point, 2 runs (44 atoms): 10 s (24 k-points) and 17 s (108 k-points) on 16 vCPUs (AMD EPYC).", "r²SCAN single point with band energies, 2 runs (44 atoms, 24 k-points): 22 s (bands at 92 k-points) and 31 s (bands at 68 k-points) on 16 vCPUs (AMD EPYC).", "r²SCAN+SOC single point with band energies, 3 runs (44 atoms, 24 k-points): from 36 s (bands at 8 k-points) to 89 s (bands at 36 k-points) on 16 vCPUs (Intel Xeon), summing to 3.3 min.", "Gaussian-process model of a hybrid's correction to the bands, 3 runs: 1 s each on 4 vCPUs (AMD EPYC), summing to 3 s.", "HSE06+SOC single point with band energies, 4 runs (44 atoms, 12 k-points, light settings): from 2.7 min (bands at 9 k-points) to 3.6 min (bands at 6 k-points) on 32 vCPUs (Intel Xeon), summing to 13 min.", "r²SCAN+SOC single point with band energies, 2 runs (44 atoms, 24 k-points): 2.0 min (bands at 85 k-points) and 2.0 min (bands at 84 k-points) on 16 vCPUs (Intel Xeon).", "BoltzTraP2, band interpolation and Boltzmann transport, 3 runs (44 atoms, 4 bands): from 6 s to 7 s (both of those: 218 irreducible k-points) on 4 vCPUs (AMD EPYC), summing to 19 s.", "Together these used 9.2 vCPU-hours."]}}